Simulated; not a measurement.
{"formula": "Na2MgInF7", "space_group": "Pnma", "property": "band gap", "method": {"name": "HSE06, without phonons or spin–orbit coupling, but for the values that name the coupling", "program": "dft"}, "caution": "The crystal's structure or ground state is in some doubt; see the notes after the results.", "structure": {"cell": {"a": 10.229, "b": 7.282, "c": 7.459}, "sites": [["Na", "4a", 0, 0, 0], ["Na", "4c", 0.232, 0.25, 0.2584], ["Mg", "4b", 0, 0, 0.5], ["In", "4c", 0.2263, 0.25, 0.7321], ["F", "4c", 0.0661, 0.25, 0.4872], ["F", "4c", 0.1367, 0.25, 0.9836], ["F", "4c", 0.3451, 0.25, 0.5101], ["F", "8d", 0.1248, -0.007, 0.704], ["F", "8d", 0.1353, 0.5538, 0.3207]], "relaxed_in": "r²SCAN", "starting_structure": "a measured one from the Crystallography Open Database"}, "values": {"band_gap_eV": 7.42, "gap_type": "direct", "valence_top_at": "Γ", "conduction_bottom_at": "Γ", "least_direct_gap_eV": 7.42, "band_gap_with_spin_orbit_eV": 7.42}, "ground_state": {"method": "r²SCAN", "program": "dft", "energy_above_hull_meV_per_atom": 0, "band_gap_eV": 5.98, "magnetic_order": "none"}, "notes_on_the_results": {"notes": ["Spin–orbit coupling doesn't change the gap in r²SCAN on this structure, and so is taken not to change HSE06's.", "The remaining notes are on the crystal's structure and ground state.", "The crystal's relaxation moved far from the starting structure."], "on_the_method": {"known_error": "In our tests on 19 halides to which it gave over 6 eV, HSE06 was 2 eV narrower than the measured gap on average."}}, "run_times": {"this_property": ["HSE06 single point with band energies (44 atoms, 12 k-points, bands at 6 k-points): 41 s on 16 vCPUs (AMD EPYC).", "r²SCAN+SOC single point with band energies (44 atoms, 24 k-points, with a search for the band edges over many further k-points): 36 s on 16 vCPUs (AMD EPYC).", "Together these used 21 vCPU-minutes.", "Of these, the runs added for a study of the band edges with spin–orbit coupling (methods run: r²SCAN+SOC) used 9.6 vCPU-minutes.", "A calculation may also rest on runs that weren't added for it."]}}